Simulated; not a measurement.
{"formula": "CoNiP2", "space_group": "Pmc2_1", "property": "magnetocrystalline anisotropy and orbital moments", "method": {"name": "r²SCAN with spin–orbit coupling, in the projected form, by second variation, summed by tetrahedra, without the spins' canting", "program": "dft", "known_error": "On 20 ferromagnetic metals in our tests, given their measured structures and orders, it had the measured easy direction for 16 and the anisotropy constant within a factor of two for 10, but another order can reverse its sign. r²SCAN has no unique form for spins that can tilt. On 60 random magnets with small cells, in the DFT code but with smearing, older PAW data and coarser k-meshes, the spin–orbit part in its multicollinear form, which we trust less, differed from the projected form's by a median of 21%, and had the other sign for 6."}, "notes": ["The anisotropy is for 0 K, and includes the dipolar energy. We haven't tested the orbital moments against measurements.", "The remaining notes are on the crystal's structure and ground state.", "r²SCAN puts the magnetic metals Cr, Fe and Co too low in energy beside many of their compounds, so one that has been made can seem unstable, most of all where that element is among its competing phases."], "caution": "The crystal's structure or ground state is in some doubt; see the notes after the results.", "structure": {"cell": {"a": 3.326, "b": 5.738, "c": 4.956}, "sites": [["Co", "2a", 0, 0.037, 0], ["Ni", "2b", 0.5, 0.4655, 0.0094], ["P", "2a", 0, 0.3247, 0.3], ["P", "2b", 0.5, 0.1635, 0.7126]], "relaxed_in": "r²SCAN", "starting_structure": "a guess, made by putting other elements into another crystal's structure, and relaxing or resizing it with learned potentials"}, "values": {"anisotropy_constant_MJ_per_m3": 0.014, "anisotropy_energy_meV_per_magnetic_atom": 0.0041, "easy_axis": "b", "hard_axis": "c", "direction_is_clear_of_the_k_point_error": false, "orbital_moments_μB": {"spins along b": {"Co": 0.007}, "spins along a": {"Co": 0.006}}}, "ground_state": {"method": "r²SCAN", "program": "dft", "energy_above_hull_meV_per_atom": 90, "magnetic_order": "antiferromagnetic"}, "notes_on_the_results": {"notes": ["In the calculated order, spins are parallel out to 2.51 Å, and opposed in all of the Co–Co pairs at 3.33 Å and in all at 4.17 Å. The real crystal's pattern can be another.", "Spin–orbit coupling is added to the collinear state by second variation. In r²SCAN the spin moments within atomic spheres are Co ±0.37 μB.", "The easiest direction comes out as b. Spins along a cost 0.0041 meV per magnetic atom more, and along c, the hardest, 0.0140. The barrier between the first two is K = 0.0140 MJ/m³, to within about 0.0091 from the k-points and how they are summed. K is too near its error, so which direction is easier isn't settled.", "In meV per magnetic atom, the energy along a less that along b is made of +0.0030 from spin–orbit coupling in second variation with smearing, +0.0003 from removing the smearing and +0.0008 from the dipolar fields between the atoms (without a sample's shape). Half the change in each element's spin–orbit energy is Co +0.0060, Ni −0.0037, P +0.0010. That splits what two elements cause together equally between them, and would add up to the first part if second order were exact.", "Orbital moments are means over a site's atoms, projected on orthogonalised (Löwdin) atomic orbitals, in second variation, and positive where parallel to the atom's spin.", "The dipolar part is summed over the spin density of the run without spin–orbit coupling. It leaves out each atom's field on itself, taking an atom to be all the points that lie nearest to it. With touching spheres as the atoms, it would be +0.0009 meV per magnetic atom, in place of +0.0008.", "In its projected form, r²SCAN sees the spin density only along the direction that is being tested, so a tilt of the spins away from that direction has no exchange field. Symmetry lets the spins cant when they lie along some of these directions. The projected form leaves out the energy of that canting, which can exceed the whole anisotropy, and reverse its sign.", "The finest k-mesh has 2,304 points. The directions' energies are summed on it by tetrahedra, which have no smearing but converge more slowly with the k-mesh. The density, the spin and orbital moments and the elements' shares have a Gaussian smearing of 0.1 eV. The PAW data and the cutoff, of 561 eV, are the defaults of the DFT code.", "The remaining notes are on the crystal's structure and ground state.", "DFT often gives a metal weak moments that the real one lacks, so this one's may not be real."]}, "run_times": {"this_property": ["r²SCAN single point (16 atoms, 288 k-points, spin-polarised): 81 s on 8 vCPUs (Intel Xeon).", "NumPy and SciPy, dipolar sum over the spin density: 10 s on 8 vCPUs (Intel Xeon).", "r²SCAN single point with force-theorem magnetic anisotropy, continued from the converged state (16 atoms, 288 k-points, 2,304-point k-mesh for the non-self-consistent bands, spin-polarised): 13 min on 8 vCPUs (Intel Xeon).", "Together these used 1.9 vCPU-hours."]}}